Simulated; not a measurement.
{"title": "A matched pair for the selective deposition of Ru: Ru(tmm)(CO)₃, with no inhibitor, on hydroxylated SiGe and on SiO₂", "precursor": "Ru(tmm)(CO)₃ [tricarbonyl(trimethylenemethane)ruthenium]", "co-reactant": "H₂ [hydrogen]", "series": ["Selective deposition: Ru(tmm)(CO)₃ [tricarbonyl(trimethylenemethane)ruthenium], with no inhibitor, on two surfaces. The first is each member in turn, and the second is amorphous SiO₂ with 4.1 OH per nm²", "Selective deposition: each precursor, with no inhibitor, on two surfaces. The first is Si₀.₅Ge₀.₅(100), with OH on each dimer's Si and H on its Ge, on alternate sides of the row, and the second is amorphous SiO₂ with 4.1 OH per nm²"], "method": "Plane-wave PAW DFT, on periodic slabs. Learned potentials quenched any glass and proposed the poses and paths, and r²SCAN+rVV10 refined the lowest, so it gives the structures, bond lengths and charges. The other functionals' energies are single points on those structures, with hybrids only where the slab has a gap. A lower pose or path may exist, and only a few sorts of first reaction were searched.", "known_errors": "Such calculations failed our test of whether they predict a measured selectivity. A kinetic rule, which we fixed beforehand, turned their energies into a call of growth on one surface, on the other, or with no selectivity. It was right for 22 of 50 published cases (44%), where always saying “no selectivity” is right for 25. Of the 25 selective cases it got 6 and had 3 backwards, and it called 9 of the other 25 selective. Where all the functionals agreed it was right for 19 of 38. On 24 further cases it got 11, as does that same guess. This tests the slabs, the energies and that rule together, and says nothing of any one energy's accuracy. The simpler comparisons of rates that are given here weren't tested themselves, and neither they nor the methods' agreement should be read as a forecast of whether or where a film grows. Each surface is one small, ideal patch, which is taken to stay as it is. A rate is that of the most reactive site that was found, however scarce, so a face with few such sites can seem as reactive as one with many. Steps, grain boundaries, dirt, later reactions, the precursor's decomposition in the gas and the growth of nuclei are left out, so a ratio of first steps' rates isn't a film's selectivity. This method's transition states missed our check against measurements: r²SCAN+rVV10 put 18 of 19, mostly of small molecules on silicon and metals, lower against the gas than experiments do, and was off by 0.38 eV on average (76% of their mean size, or 3.7 decades in a rate at 250 °C), and rev-vdW-DF2 by 0.30 eV (59%). A second check judged r²SCAN+rVV10's mean errors by pass marks that we fixed beforehand. Its measurements are mostly of small molecules, and its desorptions mostly of weakly bound ones, near 200 K. The 55 free-energy barriers to desorption from metals were 22% off, mostly too high, which passes, but is no better than guessing one value for all (rev-vdW-DF2 was 30% off, mostly too low, and misses). Without Au and Ag r²SCAN+rVV10's error is 32%, which would miss. The 31 on bare oxides and graphite were 18% off, which passes (rev-vdW-DF2 was 29% off, and misses). The 20 prefactors of desorption were 1.5 decades off, mostly too high, which only just passes, but is no better than guessing one value for all. The 16 free-energy barriers to a first reaction on metals were 26% off, mostly too low, which misses (rev-vdW-DF2 was 26% off, mostly too low, and misses). The 14 free-energy barriers to a layer's decomposition on metals were 51% off, mostly too high, which misses, and is no better than guessing one value for all (rev-vdW-DF2 was 50% off, and misses). The worst was four times too high, in a perfect layer that left its fragments no free site, and 3 more layers gave no value. The 10 chances that a precursor reacts at a collision were 4.2 decades off, too high in 8, which misses, and is no better than guessing one value for all (rev-vdW-DF2 was 4.0 decades off, too high in 8, and misses). About half of those references are our estimates from the dose that saturates a face, whereas the calculation is for its best site. The 12 chances that H₂ or CH₄ reacts at a collision with a metal were 1.6 decades off, too high in 12, which passes (rev-vdW-DF2 was 1.0 decades off, too high in 10, and passes). The 43 full layers' densities were 27% off, which misses. On metals the outcome was right for 42 of 43 molecules that react on heating, and 18 of 27 that leave whole, which misses. Another 5 of its slowest cases hadn't ended. No rate was checked for a precursor of Mo, Ru or Hf, on a native oxide, or for any precursor on a layer. The SiO₂ slab isn't in its lowest form. The values here count from the slab as it was prepared, unless they say otherwise.", "definitions": "Energies are electronic ones, in eV, with no zero-point term. A binding energy, a top and a reaction energy count from the surface and the molecule apart, and are negative where they lie lower. A reaction's top is its highest saddle, or what stands in for one, and its products may lie higher still. Its barrier is that top above the whole molecule's bound state, as it's given. No barrier was searched between that state and the gas or a path's start, so the desorption barrier is taken as the binding's size. A reaction's values are those of the site where its path was followed, and its product may lie lower at another. A table of the fastest reaction's rates takes each method's own fastest at each temperature. A star marks what is bound to the surface, and ·H a molecule or ligand that has taken up a hydrogen.", "rates": {"about": "Rates are by transition-state theory, from each named method's energies on r²SCAN+rVV10's structures, with a value for each temperature. The spread is the range of the methods' logarithms. rev-vdW-DF2 and optB88-vdW are close kin, so their agreement shows little. Gases are ideal, with their translation, rigid rotation, symmetry number and spin. Calculated vibrations are r²SCAN+rVV10's harmonic ones, of the whole molecule and of the surface's light atoms that it engages. A small imaginary one counts as real, and any under 50 cm⁻¹ is raised to that. Estimated vibrations come from a rule of ours, which turns a gas's rigid motions into soft vibrations and is fitted to calculated ones, so their prefactors are only typical ones. On 919 calculated states, most of them outside that fit, it misses the free energy's thermal part by 12% on average (about 13-fold in a rate at 280 °C), and by far more with bulky ligands, so it's shifted to match a like calculated state where there is one. Where H₂ meets a precursor's fragment, the estimate for a top or an added product is instead the median of the like calculated ones, which misses those by 7% on average. Every site is taken to cover 0.2 nm², to match the calculated one, to ignore its neighbours and to trap each molecule that strikes it while it's empty. Desorption follows from that by detailed balance. “At once” marks a constant over kT/h, about 10¹³ s⁻¹, where this theory fails and no spread is given. A reaction's rate is how fast an unreacted site is converted for good, if that were its only reaction. A product can fall back until its by-product leaves, or until a further step uses it up, which is assumed to take a second. Only the time that a site spends unreacted is counted, so a rate can exceed that step's. The rate includes the wait for a molecule, so it can't exceed the collisions, and methods that all reach that limit may still differ on the barrier. Tunnelling, other conformers and a weakly bound molecule's free gliding are left out, so the spread isn't the whole error. These are single steps on an ideal face, and not rates of growth.", "celsius": [150, 250, 350], "pressures_Pa": {"precursor": 10, "co-reactant": 100}}, "surfaces": {"hydroxylated SiGe": {"is": "Si₀.₅Ge₀.₅(100), with OH on each dimer's Si and H on its Ge, on alternate sides of the row", "note": "The alloy is one random arrangement, with each layer half Ge and every dimer Si–Ge, whereas Ge gathers at a real face.", "slab's_band_edges_from_the_vacuum_eV": {"r²SCAN+rVV10": {"highest_filled": -4.72, "lowest_empty": -3.24}, "HSE06-D3(BJ)": {"highest_filled": -4.98, "lowest_empty": -3.09}}}, "SiO₂": {"is": "amorphous SiO₂ with 4.1 OH per nm²", "note": "This is one patch of 1.5 nm² of one glass, whose sites differ from each other and from other patches'. It has strained small rings, and hollows about 5 Å deep.", "its_form_here": "These are the values of another form of the surface, 0.02 eV below the prepared one in r²SCAN+rVV10, to which it relaxed once a molecule was taken off.", "slab's_band_edges_from_the_vacuum_eV": {"r²SCAN+rVV10": {"highest_filled": -7.92, "lowest_empty": -1.73}, "HSE06-D3(BJ)": {"highest_filled": -8.86, "lowest_empty": -1.55}}}}, "precursor_on_the_clean_surfaces": {"hydroxylated SiGe": {"whole_molecule": {"held_by": "2 hydrogen bonds between its O and the face's H", "shortest_distances_Å": {"its O to the face's H": 2.14}, "binding_energy_eV": {"r²SCAN+rVV10": -0.63, "rev-vdW-DF2": -0.56, "optB88-vdW": -0.74, "HSE06-D3(BJ)": -0.68, "ωB97M-V": -0.61, "spread": "0.18 eV (29%)"}, "vibrations": "calculated", "desorption": {"log10_prefactor_per_second_at_250_C": 17.5, "log10_rate_constant_per_second": {"r²SCAN+rVV10": [11.4, 12.6, "at once"], "rev-vdW-DF2": [12.2, "at once", "at once"], "optB88-vdW": [10.1, 11.6, 12.5], "HSE06-D3(BJ)": [10.8, 12.1, 13.0], "ωB97M-V": [11.6, 12.7, "at once"], "spread": [2.1, null, null]}}}, "fastest_reaction_by_r²SCAN+rVV10_at_250_C": {"equation": "O–H* + Ru(tmm)(CO)₃ → O–Ru(CO)₃(tmm·H)*", "doubts": ["Some of these results are doubtful; see the notes after them."], "sort": "addition of the face's O–H to its tmm ligand and its Ru", "lengths_at_its_top_Å": {"O–H, parting": 0.99, "H–C, forming": 1.86, "Ru–O, forming": 2.64}, "barrier_eV": {"r²SCAN+rVV10": 1.01, "rev-vdW-DF2": 1.0, "optB88-vdW": 0.96, "HSE06-D3(BJ)": 1.1, "ωB97M-V": 1.21, "spread": "0.25 eV (25%)"}, "top_eV": {"r²SCAN+rVV10": 0.38, "rev-vdW-DF2": 0.44, "optB88-vdW": 0.23, "HSE06-D3(BJ)": 0.43, "ωB97M-V": 0.6, "spread": "0.37 eV (97%)"}, "reaction_energy_eV": {"r²SCAN+rVV10": -0.95, "rev-vdW-DF2": -0.79, "optB88-vdW": -1.04, "HSE06-D3(BJ)": -0.91, "ωB97M-V": -0.99, "spread": "0.25 eV (26%)"}, "vibrations": "calculated", "log10_prefactor_per_second_at_250_C": 12.0, "notes_on_the_results": {"doubts": ["One of its bonds parts where no saddle was located, so its saddle is that of another stage.", "Its saddle is very loose, or another motion's.", "A path with a saddle 0.30 eV lower was passed over, for its poorer product or its other stages.", "Its reaction energy is that of a lower form of the product, to which no way was calculated."]}}, "log10_rate_of_the_fastest_reaction_per_site_per_second": {"r²SCAN+rVV10": [-6.6, -6.1, -7.2], "rev-vdW-DF2": [-7.3, -7.5, -8.5], "optB88-vdW": [-4.7, -5.0], "HSE06-D3(BJ)": [-7.1, -6.5, -7.5], "ωB97M-V": [-9.1, -7.7, -7.1]}, "other_reactions": [{"equation": "Ge–H* + Ru(tmm)(CO)₃ → Ge–Ru(CO)₃(tmm·H)*", "doubts": ["Some of these results are doubtful; see the notes after them."], "r²SCAN+rVV10": {"top_eV": 1.05, "reaction_energy_eV": -1.58}, "notes_on_the_results": {"doubts": ["Its reaction energy is that of a lower form of the product, to which no way was calculated."]}}, {"equation": "Ru(tmm)(CO)₃ → Ru(tmm)(CO)₂* + CO", "r²SCAN+rVV10": {"top_eV": 1.06, "reaction_energy_with_the_by_product_in_the_gas_eV": 0.93}}]}, "SiO₂": {"cell": "1.45 nm², 101 atoms before the gas, 1×1 k-points and 540 eV", "whole_molecule": {"held_by": "1 hydrogen bond between its O and the face's H", "shortest_distances_Å": {"its O to the face's H": 2.04}, "bader_charge_of_the_bound_molecule_e": 0.04, "binding_energy_eV": {"rev-vdW-DF2": -0.73, "optB88-vdW": -1.06, "HSE06-D3(BJ)": -0.93, "ωB97M-V": -0.89}, "vibrations": "calculated", "desorption": {"log10_prefactor_per_second_at_250_C": 17.6, "log10_rate_constant_per_second": {"r²SCAN+rVV10": [8.8, 10.5, 11.6], "rev-vdW-DF2": [10.3, 11.7, 12.7], "optB88-vdW": [6.3, 8.5, 9.9], "HSE06-D3(BJ)": [7.9, 9.8, 11.0], "ωB97M-V": [8.4, 10.2, 11.4], "spread": [4.0, 3.2, 2.8]}}}, "fastest_reaction_by_r²SCAN+rVV10_at_250_C": {"equation": "O–H* + Ru(tmm)(CO)₃ → O–Ru(CO)₃(tmm·H)*", "doubts": ["Some of these results are doubtful; see the notes after them."], "sort": "addition of the face's O–H to its tmm ligand and its Ru", "lengths_at_its_top_Å": {"O–H, parting": 1.51, "H–C, forming": 1.3, "Ru–O, forming": 3.41}, "bader_charge_of_the_gas's_atoms_at_its_end_e": 0.73, "barrier_eV": {"r²SCAN+rVV10": 1.03, "rev-vdW-DF2": 0.96, "optB88-vdW": 0.96, "HSE06-D3(BJ)": 1.05, "ωB97M-V": 1.02, "spread": "0.09 eV (9%)"}, "top_eV": {"r²SCAN+rVV10": 0.17, "rev-vdW-DF2": 0.24, "optB88-vdW": -0.1, "HSE06-D3(BJ)": 0.12, "ωB97M-V": 0.13, "spread": "0.34 eV (200%)"}, "reaction_energy_eV": {"r²SCAN+rVV10": -1.23, "rev-vdW-DF2": -1.05, "optB88-vdW": -1.39, "HSE06-D3(BJ)": -1.19, "ωB97M-V": -1.33, "spread": "0.34 eV (28%)"}, "vibrations": "calculated", "log10_prefactor_per_second_at_250_C": 12.0, "notes_on_the_results": {"doubts": ["By r²SCAN+rVV10 at 250 °C its product mostly falls back, so its rate rests on the assumed further step, and would be higher if that is quicker.", "Its reaction energy is that of a lower form of the product, to which no way was calculated."]}}, "log10_rate_of_the_fastest_reaction_per_site_per_second": {"r²SCAN+rVV10": [-3.4, -3.8, -5.5], "rev-vdW-DF2": [-4.3, -5.5, -6.9], "optB88-vdW": [-0.3, -2.2, -4.2], "HSE06-D3(BJ)": [-2.8, -4.1, -5.8], "ωB97M-V": [-3.0, -3.0]}, "other_reactions": [{"equation": "Ru(tmm)(CO)₃ → Ru(tmm)(CO)₂* + CO", "doubts": ["Some of these results are doubtful; see the notes after them."], "r²SCAN+rVV10": {"top_eV": 1.03, "reaction_energy_with_the_by_product_in_the_gas_eV": 0.93}, "notes_on_the_results": {"doubts": ["Its saddle is very loose, or another motion's."]}}]}}, "comparison": {"about": "These are calculated steps on ideal slabs, and no forecast of whether or where a film grows, even where the methods agree. A rule that we built on such steps called 22 of 50 published cases of selective deposition rightly (44%), where always saying “no selectivity” gets 25. What follows comes from the same states as the rates above. The precursor's uptake is how often an empty site gains it for at least a second. Where the bound molecule stays that long, every collision is assumed to count, less any that a calculated saddle before that state turns back. Otherwise it's the collisions times the chance of its likeliest reaction that leaves its central atom there. It has a range where a product can fall back or carry that atom off, or where the whole molecule, if it ignored its neighbours, would fill most sites but leaves within a second, as the further step that uses that state up takes a second or no time. Where r²SCAN+rVV10 has a by-product leave within that second, its calculated exit is the further step, and gives no range.", "log10_of_the_precursor's_uptake_on_hydroxylated SiGe_over_that_on_SiO₂": {"r²SCAN+rVV10": [-3.2, -2.3, "-4.4 to 0.5"], "rev-vdW-DF2": [-3.0, "-3.7 to -0.7", "-5.1 to 1.5"], "optB88-vdW": [-4.5, "-4.5 to -2.8", "-5.7 to 0.4"], "HSE06-D3(BJ)": [-4.3, "-3.9 to -2.4", "-5.1 to 0.4"], "ωB97M-V": [-6.2, -4.7, "-4.6 to -2.5"], "spread": [3.2, 4.0, 4.0]}, "at_250_C": "By r²SCAN+rVV10, on hydroxylated SiGe the precursor is taken up by reacting (O–H* + Ru(tmm)(CO)₃ → O–Ru(CO)₃(tmm·H)*), at about 10^-6 s⁻¹. On hydroxylated SiGe part of that reaction's way has no calculated top, so the rate may be too high. On hydroxylated SiGe that reaction may have an easier way than the one that is given, so the rate may be too low. On SiO₂ the precursor is taken up by reacting (O–H* + Ru(tmm)(CO)₃ → O–Ru(CO)₃(tmm·H)*), at about 10^-4 s⁻¹. Its calculated uptake is at least tenfold faster on SiO₂ by r²SCAN+rVV10, optB88-vdW, HSE06-D3(BJ) and ωB97M-V, but left undecided between the two by rev-vdW-DF2."}, "run_times": {"about": "Measured hours of all the calculations that this pair draws on, most of which other records share. A card is a GPU.", "programs": ["dft", "dft", "PET-MAD-S 1.6.0", "dft-python", "simple-dftd3 1.7"], "r²SCAN+rVV10": {"core_hours": 719.23, "card_hours": 0.11}, "rev-vdW-DF2": {"core_hours": 26.22}, "optB88-vdW": {"core_hours": 23.2}, "HSE06-D3(BJ)": {"core_hours": 143.11, "card_hours": 0.09}, "ωB97M-V": {"core_hours": 526.93, "card_hours": 0.23}, "searches, and other runs": {"core_hours": 266.38, "card_hours": 0.25}}}